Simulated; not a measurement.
{"material": "amorphous Sn₄₄Ga₂₉Si₂₇ oxide", "family": "amorphous oxide semiconductors", "design": {"base": "Sn", "second": "Ga", "second_percent": 29, "third": "Si", "third_percent": 27, "fourth": null, "fourth_percent": 0}, "nominal_atomic_percent": {"Ga": 10.16, "O": 64.97, "Si": 9.46, "Sn": 15.41}, "method": "One cell of this glass, which learned potentials quenched from the melt and DFT then relaxed. One cell's values scatter about the glass's. Springs kept the hot anions from pairing. So fast a quench leaves more disorder than a real glass has, and the composition may really crystallise or unmix. VASP then calculated the cells in r²SCAN+rVV10 at one k-point, without spin. A cell counts as relaxed if no force is over 0.15 eV/Å. A learned potential proposes how the ions follow a strain or a field, and directions in which it slides are pinned. That can leave one cell's modulus a fifth too high. The moduli are Voigt's averages, an upper bound. Neighbours are counted within 1.32 times the cation's usual distance to its three nearest anions, and their means are over the cations. The mean bond length averages each kind of bond's median. The formation energy is from the elements' crystals and molecules, whose runs had their own cutoff and k-meshes, with no correction. The electrons' responses are plain r²SCAN's. The spectrum is of independent electrons on a finer mesh, with the empty bands raised by HSE06's shift. Tauc's line is fitted where α is 30,000 to 200,000 per cm, and no gap is given where it ends well below the cells' lowest transitions. The index is at 633 nm, from ε∞ in a finite field, with that spectrum's dispersion.", "check_against_measurements": {"summary": "Against measurements on dense films and bulk glasses of oxides and oxynitrides, this method's mean error, and its root-mean-square error in a change, were: density 1% low and 5% (45 cases); Young's modulus 18% low and 21% (29 cases); index 1% high and 3% (34 cases); dielectric constant κ 3% low and 37% (76 cases); Tauc gap 13% low and 23% (31 cases, and 1 with no value). Over amorphous materials of all sorts, they were 1% high and 2% for 50 bond lengths, and 1% high and 13% for 53 coordination numbers. No formation energy or thermal conductivity was compared.", "properties": {"density": {"bar": "met", "least_change_taken_as_resolved": "12%"}, "Young's modulus": {"bar": "missed, with an error in a change of 21% (23% among films), against a bar of 11% and 64% for predicting no change", "least_change_taken_as_resolved": "26%"}, "refractive index": {"bar": "missed, with an error in a change of 4.1% among films, against a bar of 3.5% and 19% for predicting no change", "least_change_taken_as_resolved": "7%"}, "dielectric constant κ": {"bar": "missed, with an error in a change of 37% (45% among films), against a bar of 15% and 90% for predicting no change", "least_change_taken_as_resolved": "57%"}, "mean bond length": {"bar": "missed, with an error in a change of 2.7% among films, against a bar of 2% and 22% for predicting no change", "least_change_taken_as_resolved": "4%"}, "mean coordination number": {"bar": "missed, with an error in a change of 13% (15% among films), against a bar of 10% and 69% for predicting no change", "least_change_taken_as_resolved": "17%"}}}, "atoms_in_the_cell": {"Ga": 10, "O": 65, "Si": 10, "Sn": 15}, "density_g_per_cm3": 5.122, "youngs_modulus_gpa": 119.677, "mean_coordination": 5.057, "mean_bond_length_angstrom": 1.926, "formation_energy_ev_per_atom": -2.137, "static_dielectric_constant": 10.537, "refractive_index": 1.868, "tauc_gap_ev": 3.157, "bulk_modulus_gpa": 103.997, "shear_modulus_gpa": 45.741, "electronic_dielectric_constant": 3.382, "hse06_gap_between_levels_at_gamma_ev": 3.01, "failures": [], "structure_from_the_learned_potential": {"cubic_cell_side_angstrom": 10.734, "positions_angstrom": {"Ga": [[3.477, 1.201, 0.431], [3.811, 5.964, 5.392], [0.549, 0.55, 0.308], [1.89, 3.709, 10.698], [8.236, 1.583, 7.275], [0.06, 10.594, 5.989], [9.206, 6.408, 7.714], [4.568, 7.109, 9.805], [6.387, 2.061, 5.128], [2.759, 8.431, 0.887]], "O": [[0.828, 10.454, 9.362], [10.305, 1.182, 4.785], [0.865, 6.981, 9.134], [7.473, 4.439, 1.656], [4.278, 7.997, 5.027], [1.145, 9.445, 7.073], [7.988, 5.379, 8.772], [4.21, 7.177, 1.036], [3.214, 5.946, 3.581], [8.469, 7.963, 3.693], [6.324, 10.047, 7.703], [2.153, 10.273, 0.866], [5.383, 5.135, 0.112], [1.711, 1.937, 0.196], [9.427, 2.867, 7.865], [7.057, 3.005, 6.553], [2.827, 6.983, 6.767], [2.741, 4.582, 6.225], [5.385, 3.856, 8.46], [4.644, 1.875, 4.834], [10.66, 5.236, 7.296], [10.183, 5.757, 0.197], [9.528, 0.163, 7.41], [10.151, 8.526, 10.64], [9.33, 2.775, 2.854], [1.906, 10.464, 4.867], [3.722, 9.507, 7.02], [7.545, 0.702, 5.707], [2.244, 4.729, 1.457], [0.246, 9.208, 2.744], [5.657, 8.63, 10.081], [3.747, 3.117, 10.46], [0.894, 2.907, 6.497], [3.368, 1.223, 2.477], [6.628, 9.1, 1.692], [1.07, 7.546, 4.536], [1.399, 7.213, 1.082], [7.395, 1.463, 9.064], [5.446, 6.826, 8.093], [8.571, 0.16, 3.079], [3.406, 5.474, 9.348], [8.067, 5.945, 6.328], [4.549, 3.576, 2.762], [7.582, 7.006, 0.323], [5.582, 5.516, 5.625], [5.864, 6.594, 3.06], [3.305, 8.997, 2.667], [9.615, 0.762, 10.287], [0.299, 0.99, 2.214], [10.207, 6.636, 2.936], [9.05, 3.346, 10.37], [5.274, 0.544, 0.66], [2.36, 2.75, 4.241], [9.089, 8.155, 7.898], [3.091, 8.339, 9.74], [6.844, 2.271, 3.309], [3.855, 0.456, 9.358], [7.788, 9.718, 10.18], [9.887, 9.173, 5.133], [7.586, 1.692, 0.921], [1.181, 3.924, 8.933], [6.028, 10.194, 3.807], [6.805, 8.22, 5.516], [7.826, 4.504, 4.168], [0.712, 4.659, 4.425]], "Si": [[7.048, 8.471, 0.221], [1.65, 3.715, 5.301], [9.807, 1.286, 3.272], [10.322, 8.105, 3.748], [4.554, 4.293, 9.725], [3.788, 2.398, 3.579], [0.048, 3.604, 7.696], [7.887, 3.526, 2.9], [0.232, 7.138, 10.641], [8.433, 1.885, 10.328]], "Sn": [[6.608, 4.873, 7.287], [1.256, 5.864, 2.934], [7.348, 6.375, 4.492], [1.823, 10.491, 2.899], [8.309, 5.164, 0.036], [2.364, 8.65, 5.636], [5.148, 8.469, 3.138], [9.632, 9.653, 9.044], [1.88, 5.735, 7.983], [4.388, 5.361, 1.962], [5.913, 10.705, 9.493], [7.958, 9.714, 4.742], [6.717, 0.476, 2.145], [2.517, 9.861, 8.585], [5.44, 8.462, 6.935]]}}, "structure_relaxed_by_dft": {"cubic_cell_side_angstrom": 10.719, "positions_angstrom": {"Ga": [[3.467, 1.193, 0.425], [3.807, 5.953, 5.386], [0.536, 0.551, 0.304], [1.881, 3.708, 10.692], [8.226, 1.591, 7.262], [0.067, 10.587, 5.982], [9.204, 6.403, 7.709], [4.574, 7.08, 9.798], [6.367, 2.07, 5.13], [2.756, 8.419, 0.883]], "O": [[0.825, 10.434, 9.343], [10.281, 1.191, 4.775], [0.846, 6.969, 9.119], [7.421, 4.428, 1.645], [4.277, 7.984, 5.014], [1.147, 9.415, 7.064], [7.978, 5.374, 8.763], [4.213, 7.172, 1.049], [3.215, 5.947, 3.574], [8.461, 7.959, 3.676], [6.327, 10.025, 7.688], [2.159, 10.26, 0.853], [5.379, 5.147, 0.096], [1.699, 1.938, 0.191], [9.416, 2.867, 7.881], [7.059, 3.017, 6.543], [2.821, 6.978, 6.759], [2.736, 4.569, 6.218], [5.385, 3.844, 8.445], [4.623, 1.856, 4.837], [10.659, 5.232, 7.27], [10.166, 5.742, 0.218], [9.516, 0.169, 7.398], [10.134, 8.522, 10.633], [9.307, 2.769, 2.821], [1.897, 10.46, 4.865], [3.727, 9.496, 7.009], [7.527, 0.703, 5.698], [2.256, 4.728, 1.461], [0.257, 9.201, 2.745], [5.643, 8.619, 10.067], [3.755, 3.104, 10.467], [0.896, 2.883, 6.496], [3.364, 1.222, 2.47], [6.617, 9.087, 1.693], [1.073, 7.535, 4.533], [1.396, 7.2, 1.088], [7.367, 1.471, 9.045], [5.454, 6.803, 8.074], [8.557, 0.156, 3.069], [3.402, 5.456, 9.33], [8.077, 5.937, 6.311], [4.558, 3.574, 2.775], [7.57, 6.998, 0.319], [5.582, 5.504, 5.612], [5.868, 6.58, 3.058], [3.299, 8.992, 2.673], [9.589, 0.768, 10.26], [0.302, 0.988, 2.207], [10.188, 6.62, 2.939], [9.033, 3.349, 10.373], [5.26, 0.528, 0.664], [2.346, 2.744, 4.225], [9.061, 8.153, 7.891], [3.087, 8.309, 9.713], [6.824, 2.258, 3.304], [3.845, 0.453, 9.33], [7.775, 9.711, 10.158], [9.873, 9.156, 5.127], [7.563, 1.687, 0.919], [1.183, 3.923, 8.925], [6.013, 10.178, 3.811], [6.801, 8.203, 5.503], [7.823, 4.49, 4.156], [0.701, 4.649, 4.423]], "Si": [[7.041, 8.464, 0.22], [1.641, 3.7, 5.298], [9.788, 1.287, 3.259], [10.306, 8.097, 3.743], [4.549, 4.275, 9.71], [3.78, 2.392, 3.576], [0.054, 3.598, 7.69], [7.862, 3.513, 2.883], [0.224, 7.128, 10.637], [8.407, 1.891, 10.308]], "Sn": [[6.602, 4.88, 7.277], [1.258, 5.855, 2.938], [7.363, 6.364, 4.478], [1.827, 10.483, 2.893], [8.288, 5.159, 0.039], [2.37, 8.642, 5.619], [5.142, 8.451, 3.132], [9.612, 9.647, 9.035], [1.879, 5.735, 7.975], [4.406, 5.354, 1.967], [5.901, 10.689, 9.475], [7.947, 9.705, 4.74], [6.698, 0.472, 2.144], [2.513, 9.838, 8.569], [5.44, 8.444, 6.923]]}}, "run_times": ["melt and quench on the learned potential PET-MAD-S 1.6 (with VASP's single points, to correct its pressure), 6 runs (97 to 100 atoms): 1,839 to 3,565 s each on 16 vCPUs (AMD EPYC, Intel Xeon).", "r²SCAN+rVV10 relaxation in VASP, 6 runs (97 to 100 atoms): 469 to 2,550 s each on 16 vCPUs (AMD EPYC, Intel Xeon).", "r²SCAN response to a field in VASP, 4 runs (97 to 100 atoms): 950 to 2,567 s each on 16 vCPUs (AMD EPYC, Intel Xeon).", "r²SCAN+rVV10 force constants in VASP, 4 runs (97 to 100 atoms): 1,359 to 1,531 s each on 16 vCPUs (AMD EPYC).", "r²SCAN+rVV10 elastic constants in VASP, 6 runs (97 to 100 atoms): 1,904 to 2,618 s each on 16 vCPUs (AMD EPYC, Intel Xeon).", "HSE06 levels in VASP, 4 runs (97 to 100 atoms): 180 to 293 s each on 16 vCPUs (AMD EPYC, Intel Xeon).", "r²SCAN optical spectrum in VASP, 4 runs (97 to 100 atoms): 941 to 1,795 s each on 16 vCPUs (AMD EPYC, Intel Xeon)."]}